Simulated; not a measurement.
{"formula": "MnRhPdGa", "space_group": "I-4m2", "property": "magnetic ground state among collinear orders", "method": {"name": "r²SCAN", "program": "dft", "known_error": "On metals of V to Ni other than oxides and halides in our tests, it told rightly whether a magnet has a net moment or is an antiferromagnet in 82 of 96, made strong magnets' net moments 14% too large on average, and gave moments to 13 of 22 that have no magnetic order. Its competing phases and elements may have used any of our builds. Put on one zero, their energies agreed within 0.13 meV per atom in nine of ten, but about one magnetic run in fifty ended in another state."}, "notes": ["The moments are spins alone, and a site's is that within a sphere whose radius is about 0.4 of its atom's shortest bond.", "Plain r²SCAN's moments in the antiferromagnetic metals that we tested were about right where the measured ones are large, but 1 to 2 μB too high where those are about 2 μB or less. Plain r²SCAN also gives moments, small or large, to many metals that have no magnetic order."], "caution": "Some of these results are doubtful; see the notes after them.", "values": {"magnetic_order": "antiferromagnetic", "kind_of_order_is_decided_in_this_method": true, "net_moment_μB_per_formula_unit": 0.0, "site_moments_μB": {"Mn": [3.97, -3.97], "Ga": [0.05, -0.05]}, "list_of_orders": [{"order": "parallel spins", "energy_meV_per_magnetic_atom": 0}, {"order": "the ground state's order (spins opposed in 2/3 of the Mn–Mn pairs at 4.31 Å and none at 6.09 Å)", "energy_meV_per_magnetic_atom": 15.0}, {"order": "spins opposed in 2/3 of the Mn–Mn pairs at 4.31 Å and 1/3 at 6.09 Å", "energy_meV_per_magnetic_atom": 30}, {"order": "spins opposed in 1/3 of the Mn–Mn pairs at 4.31 Å and 1/3 at 6.09 Å", "energy_meV_per_magnetic_atom": 30}]}, "structure": {"cell": {"a": 4.111, "c": 6.662}, "sites": [["Mn", "2a", 0, 0, 0], ["Rh", "2c", 0, 0.5, 0.25], ["Pd", "2d", 0, 0.5, 0.75], ["Ga", "2b", 0, 0, 0.5]], "relaxed_in": "r²SCAN", "starting_structure": "a calculated one from the Alexandria database"}, "ground_state": {"method": "r²SCAN", "program": "dft", "energy_above_hull_meV_per_atom": 7}, "notes_on_the_results": {"notes": ["By their coarse meshes of k-points, the list's energies can be several meV off.", "The crystal's relaxation began in space group F-43m with 4 atoms in the primitive cell, and didn't keep that symmetry.", "Spins are parallel out to 4.11 Å, and opposed in all of the Mn–Mn pairs at 4.42 Å and in none at 5.81 Å. The spins form alternating (001) layers, 3.3 Å apart. In the usual cubic axes of the undistorted crystal, they are (100) layers.", "This is the lowest state found from six collinear starts. The list's distances and energies, per Mn, are from rougher runs with fewer k-points, on the structure to which parallel spins first relaxed. With the two compared states relaxed and with the full k-points, this state lies 65 meV per Mn below parallel spins. The list leaves out further states, from +38 up.", "This order ends lower than in the list, after a relaxation that strains the crystal by up to 9.0%.", "Parallel spins gain 19.8 meV per Mn by a distortion that changes the crystal's symmetry, to which an opposed order led, and the comparison allows for that."]}}